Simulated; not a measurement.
{"formula": "Ti2AlC", "space_group": "P6_3/mmc", "property": "the elastic constants, and the bulk, shear and Young's moduli", "method": {"name": "small strains, starting from the crystal as relaxed in PBE+D3", "program": "our DFT code", "run_in": "PBE+D3", "as_run": ["Our DFT code strained the relaxed crystal, in PBE+D3."], "in_general": "The cell is strained slightly along each independent direction, its atoms are relaxed, and the elastic constants are read from the stresses, in the ground state's own method and magnetic order. The moduli are Hill's means for a dense polycrystal at 0 K. They say how a perfect crystal gives at first, and nothing of when it yields or breaks. Our DFT code, VASP or ABINIT gives the forces and stresses, and our own scripts fit the constants to them. Outside our DFT code they also relax the atoms, and they correct VASP's stress for its cutoff."}, "notes": ["Our DFT code strained the relaxed crystal, in PBE+D3."], "structure": {"cell": {"a": 3.03, "c": 13.564}, "sites": [["Ti", "4f", "1/3", "2/3", 0.5844], ["Al", "2c", "1/3", "2/3", 0.25], ["C", "2a", 0, 0, 0]], "relaxed_in": "PBE+D3", "starting_structure": "a calculated one from the Materials Project"}, "values": {"bulk_modulus_in_GPa": 149, "shear_modulus_in_GPa": 124, "Young's_modulus_in_GPa": 291}, "notes_on_the_results": {"notes": ["Elastic constants in GPa (atoms relaxed under strains of about 2%, x along a and y in the plane of a and b): C₁₁ = 323, C₁₂ = 66.4, C₁₃ = 67.1, C₃₃ = 295, C₄₄ = 122.", "A polycrystal, by Hill's mean: bulk modulus 149 GPa, shear modulus 124 GPa, Young's modulus 291 GPa, Poisson's ratio 0.17."]}, "run_times": {"this_calculation": ["Our DFT code, PBE+D3 relaxation in a fixed cell for the elastic constants, 4 runs (8 atoms, 2,420 k-points): from 5 s (3 steps) to 27 s (5 steps) on 16 vCPUs (AMD EPYC), summing to 62 s."]}}